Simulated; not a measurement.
{"formula": "Ba2Sc2O5", "space_group": "P4/mmm", "property": "large polarons", "method": {"name": "r²SCAN, by Fröhlich's model and Feynman's solution of it, from the band masses, the Born charges and the vibrations at Γ", "program": "dft", "known_error": "In our tests on six simple semiconductors and halides, the electrons' coupling lay within 20% of the value that follows from measurements in five (listed by Devreese, arXiv:cond-mat/0004497) and was half of it in CuCl (whose measured phonon we took from memory), and holes, edges of d or f bands and compounds of Pb, Bi or Po weren't tested."}, "notes": ["Masses are in electron masses, at the polar phonons' energy from each band edge, and α is the Fröhlich coupling. The model leaves out short-range forces, which can trap a carrier whatever its α.", "The remaining notes are on the crystal's structure and ground state.", "The gap in r²SCAN is typically 20 to 30% too narrow, by our tests."], "caution": "The crystal's structure or ground state is in some doubt; see the notes after the results.", "structure": {"cell": {"a": 4.143, "c": 8.227}, "sites": [["Ba", "1a", 0, 0, 0], ["Ba", "1b", 0, 0, 0.5], ["Sc", "2h", 0.5, 0.5, 0.2389], ["O", "1c", 0.5, 0.5, 0], ["O", "4i", 0, 0.5, 0.2791]], "relaxed_in": "r²SCAN", "starting_structure": "a calculated one from the Alexandria database"}, "values": {"electron_frohlich_coupling": 2.81, "electron_polaron_binding_meV": 165, "electron_polaron_mass_m_e": 1.3, "hole_frohlich_coupling": 4.63, "hole_polaron_binding_meV": 266, "hole_polaron_mass_m_e": null, "mean_longitudinal_polar_phonon_meV": 57}, "ground_state": {"method": "r²SCAN", "program": "dft", "energy_above_hull_meV_per_atom": 48, "magnetic_order": "none"}, "notes_on_the_results": {"notes": ["ε∞ is 4.14 and ε₀ is 26.3, and 1/ε∞ − 1/ε₀, as a mean over directions, is 0.203. The longitudinal polar modes that screen most lie between 22 and 94 meV. One mean stands for them only roughly.", "Electrons, at M: the conductivity mass is 0.75, and α uses ⟨√m⟩² = 0.74. Summed over the polar modes, α is 2.81, and with a mean phonon of 57 meV the length √(ħ/2mω) is 9.5 Å. The polaron is bound by 165 meV, and its mass is 1.3.", "Holes, at M: the conductivity mass is 1.4, and α uses ⟨√m⟩² = 1.8. Summed over the polar modes, α is 4.63, and with a mean phonon of 54 meV the length √(ħ/2mω) is 6.2 Å. The polaron is bound by 266 meV, and its mass is 9.5. With the band's anisotropy, the coupling adds to the polaron's mass, to first order, as α = 6.41 would in a round band. By direction and band, the masses run from about 0.84 to 55 or more, so one mass stands for them only roughly. The polaron's mass counts as no value, since at so strong a coupling it rises steeply with any error in α, and the carrier may trap itself. The conductivity mass and the polaron's mass are unsure, since they depend on how the band is interpolated and averaged between the calculated directions.", "Each band within 0.12 eV of an edge is calculated out to 0.4 Å⁻¹ from it, and interpolated smoothly between the calculated directions. The conductivity mass is from the carriers' mean squared speed in those bands, by Boltzmann's weights. Their kT is set to two fifths of the phonons' energy, so that a parabolic band's current would be carried at that energy.", "For the coupling and the range of masses, a band is taken as a parabola in each direction, which understates α and the polaron's mass where it flattens further out. Where it doesn't reach the phonons' energy, the parabola is fitted where it comes nearest to that, and is rough. In the coupling, a split-off band counts by its Boltzmann factor at 300 K, or is left out if it's over 0.04 eV away and flat in some direction. A polaron's mass is the conductivity mass times the factor that Feynman's whole solution gives for the ellipsoid that best fits its band.", "The remaining notes are on the crystal's structure and ground state.", "Another structure of this formula, one from the Materials Project in space group Pbam, lies 29 meV per atom below the crystal."]}, "run_times": {"this_property": ["r²SCAN DFPT Γ-point phonons, permittivity and Born charges with their ground state (9 atoms, 100 k-points, further k-points of its own for the field's response): 20 s on 16 vCPUs (AMD EPYC).", "r²SCAN single point with band energies (9 atoms, 64 k-points, bands at 49 k-points): 17 s on 4 vCPUs (Intel Xeon).", "Together these used 6.5 vCPU-minutes."]}}